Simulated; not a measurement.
{"formula": "NiPt2Ag", "space_group": "R-3m", "property": "Bader charges", "method": {"name": "r²SCAN, with Bader's analysis of the density", "program": "our DFT code", "known_error": "In our tests on over 100 crystals, our DFT code's and VASP's mean charges of an element differed by 0.01 e in the median, and by about 0.3 e at most, in perchlorates, where our DFT code's match a calculation with all the electrons."}, "notes": ["A Bader charge is not an oxidation state: in a salt it's usually smaller, and in an alloy it also counts how the atoms share the space.", "Our own script averages the atoms' charges, and gives any maximum of the density on a bond between two like atoms of a non-metal or metalloid to those atoms.", "Electrons between the atoms, as in an electride, count as an atom's unless the density has a maximum there.", "The values leave out spin–orbit coupling.", "The remaining notes are on the crystal's structure and ground state.", "r²SCAN can give a metal moments that are too large, or that the real one lacks, and can choose the wrong order."], "values": {"mean_charges_e": {"Ni": 0.48, "Pt": -0.32, "Ag": 0.16}, "mean_basin_volumes_Å3": {"Ni": 10.4, "Pt": 16.9, "Ag": 14.9}}, "structure": {"cell": {"a": 2.765, "c": 26.797}, "sites": [["Ni", "3a", 0, 0, 0], ["Pt", "6c", 0, 0, 0.2573], ["Ag", "3b", 0, 0, 0.5]], "relaxed_in": "r²SCAN", "starting_structure": "a calculated one from the Alexandria database"}, "ground_state": {"method": "r²SCAN", "program": "our DFT code", "energy_above_hull_meV_per_atom": 20, "magnetic_order": "ferromagnetic"}, "run_times": {"this_property": ["Our DFT code, r²SCAN single point with Bader charges (4 atoms, 4,624 k-points, spin-polarised): 46 s on 16 vCPUs (AMD EPYC)."]}}